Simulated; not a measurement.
{"formula": "Sc3AsTe3", "space_group": "P6_3/m", "property": "band gap", "method": {"name": "HSE06, without phonons or spin–orbit coupling, but for the values that name the coupling", "program": "dft", "known_error": "In our tests HSE06 closed several narrow gaps, of up to 0.3 eV, and an optical one of 0.75 eV. A zero can also be false where the real crystal has a lower symmetry."}, "notes": ["The calculation keeps the crystal's symmetry, so it could miss a gap that needs orbitals or charges to order, or atoms to pair."], "caution": "The crystal's structure or ground state is in some doubt; see the notes after the results.", "values": {"band_gap_eV": 0.0, "band_gap_with_spin_orbit_eV": 0.0}, "structure": {"cell": {"a": 11.156, "c": 3.929}, "sites": [["Sc", "6h", 0.4946, 0.1482, 0.25], ["As", "2c", "1/3", "2/3", 0.25], ["Te", "6h", 0.3532, 0.311, 0.25]], "relaxed_in": "r²SCAN+rVV10", "starting_structure": "a calculated one from the Open Quantum Materials Database"}, "ground_state": {"method": "r²SCAN+rVV10", "program": "dft", "energy_above_hull_meV_per_atom": 80, "band_gap_eV": 0.0, "band_gap_with_spin_orbit_eV": 0.0, "magnetic_order": "none"}, "notes_on_the_results": {"notes": ["The bands touch, cross or nearly do, so any gap is under 0.05 eV.", "The band edges aren't followed once the gap has closed, so how far the bands overlap or have crossed is unknown.", "When HSE06 is made self-consistent with spin–orbit coupling, any gap is still under 0.05 eV.", "The remaining notes are on the crystal's structure and ground state.", "The ground state's bands, in r²SCAN+rVV10, touch or overlap only slightly, and that functional can close a real gap."]}, "run_times": {"this_property": ["HSE06 single point with band energies (14 atoms, 63 k-points, bands at 4 k-points): 5.6 min on 16 vCPUs (AMD EPYC).", "HSE06+SOC single point with band energies (14 atoms, 63 k-points, bands at 3 k-points): 66 min on 16 vCPUs (AMD EPYC).", "Together these used 19 vCPU-hours."]}}